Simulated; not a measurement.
{"formula": "Zr2Nb4C3As3", "space_group": "C2/c", "property": "orbital make-up of the electronic states", "method": {"name": "r²SCAN, with Löwdin's projections of the states", "program": "our DFT code", "known_error": "In our tests on 61 crystals, our DFT code and VASP agreed within 0.05 eV on a centre and 1 point on a share nine times in ten, but another choice of orbitals often changes a share by 10 to 60% of itself, and typically moves a centre by 0.1 eV, or by 0.3 for an early metal's d and 0.7 for a metal's p."}, "notes": ["Our DFT code projects the states on free atoms' orbitals, made orthogonal by Löwdin's method, and our own script averages over energy, so counts and shares are approximate.", "A shell's centre is the mean energy of the middle 80% of its filled states, over all its element's atoms, and its marks are the means around their 10% and 90% points. Its count includes its share of the bonds, so a formally empty shell has one too.", "Energies are from the Fermi level, and states are counted down to −17 eV. A shell may have gaps between its marks, so its centre is a mean and needn't be a level. Weight in a distant band can pull a mark far out, and the centre too.", "Densities of states are of both spins, and are converged to about 5%, except beside narrow peaks and in dips. Those at the Fermi level are averaged over about 0.1 eV, so beside a steep edge they take in its tail.", "The rest of the states lies in shells that aren't named, such as most elements' outer s, or in no orbital, as between the atoms. Most metals' empty p shells aren't projected on, so their neighbours' counts and shares take in part of that weight."], "values": {"filled_shells": {"Zr 4d": {"electrons_per_atom": 3.0, "centre_eV": null, "lower_mark_eV": null, "upper_mark_eV": -0.8}, "Nb 4d": {"electrons_per_atom": 4.1, "centre_eV": -3.4, "lower_mark_eV": null, "upper_mark_eV": -0.8}, "C 2p": {"electrons_per_atom": 3.2, "centre_eV": -4.12, "lower_mark_eV": -5.6, "upper_mark_eV": -2.6}, "As 4s": {"electrons_per_atom": 1.5, "centre_eV": -11.56, "lower_mark_eV": -12.7, "upper_mark_eV": -8.8}, "As 4p": {"electrons_per_atom": 3.6, "centre_eV": -3.6, "lower_mark_eV": -5.8, "upper_mark_eV": -1.2}}, "states_at_the_fermi_level_per_eV_per_atom": 0.25, "mean_states_per_eV_per_atom_in_ranges_from_the_fermi_level": {"−1.5 to 0 eV": 0.4, "−0.3 to 0 eV": 0.24, "0 to 0.3 eV": 0.27, "0 to 1.5 eV": 0.41}, "shares_at_the_fermi_level_percent": {"Nb 4d": 63, "Zr 4d": 18, "As 4p": 9, "C 2p": 6, "As 4s": 1, "the rest": 2}, "states_at_the_fermi_level_per_eV_per_atom_of_its_element": {"Zr 4d": 0.27, "Nb 4d": 0.47, "C 2p": 0.063, "As 4s": 0.011, "As 4p": 0.089}}, "structure": {"cell": {"a": 10.135, "b": 5.857, "c": 12.575, "beta": 105.57}, "sites": [["Zr", "8f", 0.0484, 0.0824, 0.8976], ["Nb", "8f", 0.1144, 0.4153, 0.093], ["Nb", "8f", 0.2196, 0.4175, 0.407], ["C", "4c", 0.25, 0.25, 0], ["C", "8f", 0.0842, 0.2525, 0.4999], ["As", "4e", 0, 0.5712, 0.25], ["As", "8f", 0.173, 0.0901, 0.2501]], "relaxed_in": "r²SCAN", "starting_structure": "a calculated one from the Open Quantum Materials Database"}, "ground_state": {"method": "r²SCAN", "program": "our DFT code", "energy_above_hull_meV_per_atom": 9, "magnetic_order": "none"}, "notes_on_the_results": {"notes": ["Part of Zr 4d lies far down, among the s bands, which pull its lower mark down to −9.2 eV, and can pull its centre too, which comes out at −3.44 eV, so neither is given as a value.", "Part of Nb 4d lies far down, among the s bands, which pull its lower mark down to −8.5 eV, so that isn't given as a value.", "Within 1.5 eV of the Fermi level the density of states, per eV and atom and averaged over about 0.1 eV, is highest (0.64) at +1.45 eV. Within 1.5 eV of the Fermi level it is lowest (0.18) at −0.40 eV."]}, "run_times": {"this_property": ["Our DFT code, r²SCAN single point with density of states (24 atoms, 147 k-points, 1,014-point k-mesh for the density of states): 3.7 min on 16 vCPUs (Intel Xeon)."]}}